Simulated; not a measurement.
{"title": "Inhibitor's displacement, on α-cristobalite SiO₂(101) with 4.9 single silanols per nm²: first SiMe₃(NMe₂) binds at O–H and loses NMe₂ as HNMe₂; and in this step ZnEt₂ displaces the grafted silyl group, which leaves with Et", "sort": "inhibitor's displacement", "process": "Steps of this sort occur in area-selective deposition. These molecules and this surface are one of many combinations that were calculated for comparison, and need not be a working process.", "equation": "O–SiMe₃* + ZnEt₂ → O–ZnEt* + SiMe₃Et", "notation": "A star marks what is bound to the surface. The atoms before a grafted atom count the surface's hydrogens that its ligands have taken, and it may be bonded to more. Me is methyl, NMe₂ is dimethylamido and Et is ethyl.", "surface": "α-cristobalite SiO₂(101) with 4.9 single silanols per nm², carrying the product of O–H* + SiMe₃(NMe₂) → O–SiMe₃* + HNMe₂. Its Si atom is bonded to one O of the face's own", "molecules": ["SiMe₃(NMe₂), (dimethylamino)trimethylsilane (DMATMS)", "ZnEt₂, diethylzinc (DEZ)"], "series": [{"series": "on several surfaces: first SiMe₃(NMe₂) binds at X–H and loses NMe₂ as HNMe₂; and in this step ZnEt₂ displaces the grafted silyl group, which leaves with Et", "what_changes": "the surface", "here": "α-cristobalite SiO₂(101) with 4.9 single silanols per nm²"}], "method": {"slab": "The slab was cut from the bulk crystal, with two sheets of tetrahedra. Its lowest layers are held at the bulk's places, and their cut bonds are capped with H. Its top was annealed with the learned potential PET-MAD-S 1.6, and r²SCAN+rVV10 then chose among several forms. The cell has r²SCAN+rVV10's own lattice constants. For this record DFT relaxed all but the 40 held atoms of the slab's 124 (Si₃₃C₃H₂₄O₆₄), in a periodic cell of 12.86 by 12.86 Å at 99° (1.63 nm²) that is 27.5 Å high.", "dft": "Plane-wave PAW DFT in our DFT code, with a cutoff of 540 eV (around which the plane waves fade out), the Γ point alone, Gaussian smearing of 0.01 eV and a dipole correction. Each gas is one molecule in a box, at the same cutoff. Structures were converged on r²SCAN+rVV10's own forces, to 0.03 eV/Å unless a doubt says otherwise, by our optimiser, in which a learned potential only chooses the next point. Each energy is then a single point with a search for lower electronic states, magnetic ones included. The values in HSE06-D3(BJ), rev-vdW-DF2, RPBE and ωB97M-V are such single points on r²SCAN+rVV10's structures, and not those methods' own minima or saddles. RPBE has no dispersion term, so can put a state that dispersion binds, as it does a large adsorbed molecule, far too high.", "search": "Paths were searched with the potential PET-MAD (PET-MAD-S 1.6, learned from r²SCAN without spin), with D3(BJ) added. From 2 choices of reacting atoms it relaxed 224 poses with the bonds half made, tried to climb from 32 of them to saddles, and drove the bonds from 20 other starts, and found 51 paths, repeats included. A second learned potential made 174 further searches for saddles and relaxed 200 poses of the adsorbed gas. The path that is given began as the second potential's proposal. 6 of the lowest paths were then tried in DFT. The record gives one that runs downhill from the gas if there is one, and otherwise the lowest, preferring those without side reactions. Each saddle has a negative curvature in DFT, and was followed down on both sides. A lower path, or another reaction altogether, may exist. Any barrier between the gas and the path's start wasn't searched for in DFT.", "zero_point_terms": "They are harmonic, from the vibrations of 12 atoms at and around the reacting bonds, with all the others held. Each is for r²SCAN+rVV10's own states, and needn't suit a method whose value is between others. None is given for a value whose free molecule isn't wholly among those atoms.", "warnings": "The optimiser's points go through the program's interface for dynamics, which can warn of a trajectory's energy whenever the search jumps to an unrelated structure. A real change of electronic state at a given structure shows against its single point, and is then listed as a doubt."}, "known_errors": ["This sort of step hasn't been checked against measurements. Where 17 of our saddles' energies from the gas were set against experiments, mostly for small molecules on silicon and metals, r²SCAN+rVV10 was off by 0.38 eV on average (70% of their mean size), and too low in 16. On the same structures the error was 0.30 eV (55%) in rev-vdW-DF2, 0.28 eV (51%) in RPBE.", "In 97 random steps of this kind, searched with one potential, a second search with twice the tries found a path more than 0.1 eV lower, or one with no barrier, in 16, where barriers averaged 0.9 eV. Three slower ones hadn't ended, and neither search can find a mechanism that wasn't among its routes.", "On our structures, mostly of non-metals, VASP's single points repeated 133 of r²SCAN+rVV10's barriers to 0.008 eV on average (1% of their mean size), and 159 reaction energies to 0.012 eV (1%). A finer k-mesh moved such values by under 0.01 eV on average (under 1%), and by 0.17 eV at most.", "Energies are electronic ones, extrapolated to no smearing, with no zero-point, thermal or entropy terms and no spin–orbit coupling. They hold for this slab and coverage, and the slab's size wasn't varied for this case."], "reacting_bonds": {"site_and_mechanism": "across the silyl group's Si–O bond", "bonds_to_form": ["Zn125–O98", "Si112–C134"], "bonds_to_break": ["Si112–O98"], "bonds_free_to_break_or_stay": ["Zn125–C134"]}, "outcome": "One saddle was found on the path.", "values": [{"quantity": "barrier", "definition": "The energy of the saddle less that of the path's start.", "eV": {"r²SCAN+rVV10": 1.9, "HSE06-D3(BJ)": 2.05, "rev-vdW-DF2": 2.02, "RPBE": 2.42, "ωB97M-V": 1.97}, "agreement": "The slab's 4 methods with dispersion span 0.15 eV, or 8% of r²SCAN+rVV10's value.", "zero_point_term_to_add_eV": {"r²SCAN+rVV10": -0.03}}, {"quantity": "saddle's energy from the gas", "definition": "The energy of the saddle less that of the reactants apart. It's negative where the saddle lies below the gas's level.", "eV": {"r²SCAN+rVV10": 1.15, "HSE06-D3(BJ)": 1.3, "rev-vdW-DF2": 1.44, "RPBE": 2.87, "ωB97M-V": 1.22}, "agreement": "The slab's 4 methods with dispersion agree on the sign, and span 0.29 eV, or 25% of r²SCAN+rVV10's value. RPBE, without dispersion, has the same sign as r²SCAN+rVV10."}, {"quantity": "reverse barrier", "definition": "The energy of the saddle less that of the path's end.", "eV": {"r²SCAN+rVV10": 1.67, "HSE06-D3(BJ)": 1.78, "rev-vdW-DF2": 1.75, "RPBE": 2.28, "ωB97M-V": 1.71}, "agreement": "The slab's 4 methods with dispersion span 0.11 eV, or 7% of r²SCAN+rVV10's value.", "zero_point_term_to_add_eV": {"r²SCAN+rVV10": -0.04}}, {"quantity": "largest rise", "definition": "Each method's own largest rise from one state to a later one, between the reactants and the products, among the states that it calculated. In r²SCAN+rVV10 it's from the path's start to the saddle.", "eV": {"r²SCAN+rVV10": 1.9, "HSE06-D3(BJ)": 2.05, "rev-vdW-DF2": 2.02, "RPBE": 2.87, "ωB97M-V": 1.97}, "agreement": "The slab's 4 methods with dispersion span 0.15 eV, or 8% of r²SCAN+rVV10's value.", "zero_point_term_to_add_eV": {"r²SCAN+rVV10": -0.03}}, {"quantity": "adsorption energy", "definition": "The energy of the path's start less that of the reactants apart. It's negative where the gas binds, before it reacts. Only places near the reacting sites were searched.", "eV": {"r²SCAN+rVV10": -0.74, "HSE06-D3(BJ)": -0.76, "rev-vdW-DF2": -0.58, "RPBE": 0.46, "ωB97M-V": -0.75}, "agreement": "The slab's 4 methods with dispersion agree on the sign, and span 0.18 eV, or 24% of r²SCAN+rVV10's value. RPBE, without dispersion, has the opposite sign to r²SCAN+rVV10."}, {"quantity": "reaction energy", "definition": "The energy of the products apart less that of the reactants apart. It's negative where the step releases energy. The surface after was relaxed from this path's end, and may not be in its lowest form.", "eV": {"r²SCAN+rVV10": 0.04, "HSE06-D3(BJ)": 0.14, "rev-vdW-DF2": 0.17, "RPBE": 0.32, "ωB97M-V": 0.08}, "agreement": "The slab's 4 methods with dispersion agree on the sign, and span 0.13 eV. RPBE, without dispersion, has the same sign as r²SCAN+rVV10."}, {"quantity": "reaction energy before anything leaves", "definition": "The energy of the path's end less that of the reactants apart.", "eV": {"r²SCAN+rVV10": -0.52, "HSE06-D3(BJ)": -0.48, "rev-vdW-DF2": -0.3, "RPBE": 0.6, "ωB97M-V": -0.5}, "agreement": "The slab's 4 methods with dispersion agree on the sign, and span 0.22 eV, or 42% of r²SCAN+rVV10's value. RPBE, without dispersion, has the opposite sign to r²SCAN+rVV10."}, {"quantity": "desorption energy of what leaves", "definition": "The energy of the products apart less that of the path's end. It includes the surface's relaxation afterwards, and no barrier to it was searched for.", "eV": {"r²SCAN+rVV10": 0.55, "HSE06-D3(BJ)": 0.62, "rev-vdW-DF2": 0.47, "RPBE": -0.28, "ωB97M-V": 0.57}, "agreement": "The slab's 4 methods with dispersion agree on the sign, and span 0.15 eV, or 27% of r²SCAN+rVV10's value. RPBE, without dispersion, has the opposite sign to r²SCAN+rVV10."}], "notes": ["A separate search over sites and conformers found no product of this equation alone that lies more than 0.05 eV below this path's.", "No rate is given, since the barrier or the vibrations that were calculated don't support one."], "states": {"about": "All of these are r²SCAN+rVV10's, unless a key names another method. An atom's number is its place in the cell, and a bonded neighbour is any atom within about 1.3 times the sum of the covalent radii, which at a saddle can be a mere contact. Energies count from the surface before the step, with any arriving gas far away. An imaginary wavenumber is from DFT's curvature along a direction that the optimiser's model gave, so its size is a lower limit. Stiff vibrations are the harmonic ones above 1300 cm⁻¹, of the atoms around the reacting bonds alone. A slab's gap and edges are those of the whole thin slab at its k-points, surface states and underside included, so they aren't the material's own. Where a molecule has no bound empty level, its LUMO is a state of its box. The dipole is the whole cell's, and is positive where its positive end is on top.", "in_order": [{"state": "the surface before the step", "is": "a minimum", "lengths_Å": {"Si112–O98": 1.67}, "bonded_neighbours_Å": {"O98": "Si74 1.60, Si112 1.67", "Si112": "O98 1.67, C121 1.86, C117 1.86, C113 1.86"}, "bader_charges_e": {"O98": -1.69, "Si112": 3.05}, "gap_eV": {"r²SCAN+rVV10": 5.97, "HSE06-D3(BJ)": 6.82}, "band_edges_from_the_vacuum_eV": {"r²SCAN+rVV10": {"highest_filled": -7.32, "lowest_empty": -1.35}, "HSE06-D3(BJ)": {"highest_filled": -7.99, "lowest_empty": -1.17}}, "dipole_e_Å": 0.13}, {"state": "the arriving gas", "is": "a molecule of ZnC₄H₁₀", "lengths_Å": {"Zn125–C134": 1.93}, "stiff_vibrations_per_cm": [1448, 3000, 3036], "bonded_neighbours_Å": {"Zn125": "C134 1.93, C127 1.93", "C134": "H138 1.10, H139 1.10, C133 1.53, Zn125 1.93"}, "bader_charges_e": {"Zn125": 0.78, "C134": -0.31}, "homo_lumo_gap_eV": {"r²SCAN+rVV10": 5.15, "HSE06-D3(BJ)": 5.59}}, {"state": "the path's start", "is": "a minimum", "energy_eV": -0.74, "lengths_Å": {"Zn125–O98": 5.14, "Si112–C134": 6.55, "Si112–O98": 1.66, "Zn125–C134": 1.94}, "stiff_vibrations_per_cm": [1448, 2992, 3041], "bonded_neighbours_Å": {"O98": "Si74 1.60, Si112 1.66", "Si112": "O98 1.66, C113 1.86, C121 1.86, C117 1.87", "Zn125": "C134 1.94, C127 1.95", "C134": "H139 1.09, H138 1.10, C133 1.54, Zn125 1.94"}, "bader_charges_e": {"O98": -1.69, "Si112": 3.05, "Zn125": 0.84, "C134": -0.29, "sum over the atoms from the gas": 0.01}, "gap_eV": {"r²SCAN+rVV10": 4.09, "HSE06-D3(BJ)": 4.8}, "dipole_e_Å": 0.12}, {"state": "the saddle", "is": "a saddle", "energy_eV": 1.15, "lengths_Å": {"Zn125–O98": 2.12, "Si112–C134": 2.33, "Si112–O98": 1.97, "Zn125–C134": 2.1}, "angles_deg": {"Si112–O98–Zn125": 79, "C134–Zn125–O98": 81, "O98–Si112–C134": 78, "Zn125–C134–Si112": 72}, "imaginary_wavenumber_per_cm": 139, "stiff_vibrations_per_cm": [1462, 3011, 3061], "bonded_neighbours_Å": {"O98": "Si74 1.60, Si112 1.97, Zn125 2.12", "Si112": "C121 1.88, C117 1.90, C113 1.91, C134 2.33, O98 1.97", "Zn125": "C127 1.97, C134 2.10, O98 2.12, O104 2.23", "C134": "H139 1.09, H138 1.10, C133 1.53, Zn125 2.10, Si112 2.33"}, "bader_charges_e": {"O98": -1.63, "Si112": 2.86, "Zn125": 0.99, "C134": -0.5}, "gap_eV": {"r²SCAN+rVV10": 4.21, "HSE06-D3(BJ)": 4.96}, "dipole_e_Å": -0.01, "other_bonds_since_the_reactants": "O104–Zn125 formed"}, {"state": "the path's end", "is": "a minimum", "energy_eV": -0.52, "lengths_Å": {"Zn125–O98": 1.8, "Si112–C134": 1.88, "Si112–O98": 3.86, "Zn125–C134": 3.92}, "stiff_vibrations_per_cm": [1434, 3012, 3074], "bonded_neighbours_Å": {"O98": "Si74 1.58, Zn125 1.80", "Si112": "C113 1.87, C117 1.88, C134 1.88, C121 1.88", "Zn125": "O98 1.80, C127 1.93", "C134": "H138 1.09, H139 1.10, C133 1.53, Si112 1.88"}, "bader_charges_e": {"O98": -1.53, "Si112": 2.93, "Zn125": 1.06, "C134": -0.69}, "gap_eV": {"r²SCAN+rVV10": 5.31, "HSE06-D3(BJ)": 6.09}, "dipole_e_Å": 0.18}, {"state": "the surface after the step", "is": "a minimum", "lengths_Å": {"Zn125–O98": 1.8}, "bonded_neighbours_Å": {"O98": "Si74 1.58, Zn125 1.80", "Zn125": "O98 1.80, C127 1.92"}, "bader_charges_e": {"O98": -1.53, "Zn125": 1.05}, "gap_eV": {"r²SCAN+rVV10": 5.34, "HSE06-D3(BJ)": 6.1}, "band_edges_from_the_vacuum_eV": {"r²SCAN+rVV10": {"highest_filled": -6.73, "lowest_empty": -1.39}, "HSE06-D3(BJ)": {"highest_filled": -7.3, "lowest_empty": -1.21}}, "dipole_e_Å": 0.13}, {"state": "the leaving gas", "is": "a molecule of SiC₅H₁₄", "lengths_Å": {"Si112–C134": 1.88}, "stiff_vibrations_per_cm": [1446, 3003, 3038], "bonded_neighbours_Å": {"Si112": "C121 1.87, C117 1.87, C113 1.87, C134 1.88", "C134": "H138 1.10, H139 1.10, C133 1.53, Si112 1.88"}, "bader_charges_e": {"Si112": 2.93, "C134": -0.68}, "homo_lumo_gap_eV": {"r²SCAN+rVV10": 6.58, "HSE06-D3(BJ)": 6.88}}]}, "structures": {"about": "Positions in Å of the reacting groups and the atoms that hold them, with the vacuum along +z. The slab is periodic in its plane, so two bonded atoms may be printed a cell apart. The minima and saddles are r²SCAN+rVV10's.", "the path's start": "Si74 1.17 10.59 12.38; O98 1.24 11.20 13.86; O104 4.92 11.46 14.18; Si112 0.68 10.87 15.39; C113 2.12 11.02 16.55; H114 2.58 12.01 16.48; H115 1.82 10.86 17.59; H116 2.89 10.28 16.31; C117 -0.64 12.13 15.75; H118 -0.98 12.09 16.79; H119 -1.51 11.94 15.11; H120 -0.25 13.13 15.55; C121 -0.04 9.15 15.42; H122 -0.87 9.05 14.72; H123 -0.41 8.90 16.41; H124 0.71 8.40 15.15; Zn125 5.56 12.79 16.15; C126 4.72 15.50 15.46; C127 4.16 14.12 15.83; H128 3.94 16.25 15.26; H129 5.35 15.91 16.25; H130 5.34 15.45 14.56; H131 3.56 13.71 15.01; H132 3.51 14.20 16.70; C133 8.20 11.74 15.55; C134 7.07 11.66 16.59; H135 8.64 12.75 15.52; H136 9.01 11.03 15.76; H137 7.84 11.53 14.54; H138 6.70 10.63 16.64; H139 7.46 11.89 17.58", "the saddle": "Si74 1.17 10.62 12.50; O98 1.30 11.19 13.99; O104 4.76 11.46 14.13; Si112 0.60 10.64 15.75; C113 0.65 10.56 17.66; H114 1.18 11.42 18.09; H115 -0.38 10.61 18.02; H116 1.10 9.65 18.05; C117 -0.53 12.16 15.63; H118 -1.36 12.06 16.34; H119 -0.93 12.24 14.61; H120 -0.01 13.09 15.86; C121 -0.31 9.10 15.20; H122 -1.21 9.36 14.64; H123 -0.60 8.51 16.07; H124 0.30 8.45 14.56; Zn125 2.88 11.83 15.26; C126 4.30 14.47 15.50; C127 3.25 13.54 16.14; H128 4.51 15.34 16.14; H129 5.24 13.95 15.34; H130 3.98 14.86 14.53; H131 2.35 14.10 16.41; H132 3.63 13.20 17.11; C133 3.79 9.82 16.98; C134 2.77 9.81 15.84; H135 3.34 10.14 17.92; H136 4.22 8.82 17.15; H137 4.63 10.49 16.79; H138 3.24 9.50 14.89; H139 2.08 8.99 16.02", "the path's end": "Si74 1.22 10.65 12.41; O98 1.43 11.25 13.86; O104 4.72 11.49 14.14; Si112 0.03 9.07 16.72; C113 -0.05 8.37 18.46; H114 0.75 8.77 19.08; H115 -1.00 8.63 18.94; H116 0.03 7.28 18.46; C117 -0.14 10.93 16.79; H118 -1.04 11.22 17.33; H119 -0.19 11.35 15.79; H120 0.71 11.39 17.31; C121 -1.41 8.38 15.72; H122 -2.35 8.71 16.16; H123 -1.39 7.29 15.69; H124 -1.37 8.75 14.69; Zn125 2.52 12.25 14.88; C126 4.27 14.47 15.64; C127 3.19 13.52 16.17; H128 4.61 15.17 16.41; H129 5.15 13.92 15.30; H130 3.94 15.08 14.79; H131 2.36 14.08 16.62; H132 3.59 12.92 16.99; C133 2.90 9.17 16.55; C134 1.65 8.56 15.91; H135 2.99 8.90 17.61; H136 3.81 8.85 16.04; H137 2.87 10.27 16.52; H138 1.60 8.85 14.86; H139 1.71 7.47 15.92"}, "run_times": ["search for the lowest product with the learned potential PET-MAD and D3(BJ), 2 runs (134 to 139 atoms): 434 to 604 s each on 16 vCPUs (AMD EPYC).", "first guesses at the step's saddles with the learned potential PET-MAD and D3(BJ), 2 runs (134 to 139 atoms): 273 to 781 s each on 16 vCPUs (AMD EPYC, Intel Xeon).", "relaxations with a learned potential, and not DFT, 3 runs (119 to 139 atoms): 26 to 59 s each on one shared H100.", "checks of the proposed structures with the learned potential PET-MAD and D3(BJ), 3 runs (134 to 139 atoms): 56 to 507 s each on 8 vCPUs (AMD EPYC, Intel Xeon).", "r²SCAN+rVV10 relaxation in our DFT code, with the learned potential PET-MAD choosing the steps, 16 runs (112 to 139 atoms): 32 to 139 s each on 16 vCPUs (AMD EPYC, Intel Xeon).", "r²SCAN+rVV10 single point in our DFT code, with a search for lower electronic states, 19 runs (112 to 139 atoms): 43 to 158 s each on 16 vCPUs (AMD EPYC, Intel Xeon).", "r²SCAN+rVV10 relaxation of a molecule in our DFT code, with the learned potential PET-MAD choosing the steps, 3 runs (15 to 22 atoms): 30 to 37 s each on 8 vCPUs (AMD EPYC).", "r²SCAN+rVV10 single point of a molecule in our DFT code, with a search for lower electronic states, 3 runs (15 to 22 atoms): 37 to 78 s each on 8 vCPUs (AMD EPYC, Intel Xeon).", "search for the step's paths with the learned potential PET-MAD and D3(BJ) (139 atoms): 7,138 s on 16 vCPUs (AMD EPYC).", "searches for saddles and their ends with a learned potential, and not DFT, 3 runs (139 atoms): 41 to 166 s each on one shared H100.", "turning groups about their bonds, with no energies: 4 s on 4 vCPUs (AMD EPYC).", "r²SCAN+rVV10 search for saddles and their ends in our DFT code, with the learned potential PET-MAD choosing the steps (139 atoms): 1,103 s on 16 vCPUs (AMD EPYC).", "rev-vdW-DF2 single point of a molecule in our DFT code, with a search for lower electronic states, 2 runs (15 to 20 atoms): 21 to 59 s each on 8 vCPUs (AMD EPYC, Intel Xeon).", "RPBE single point of a molecule in our DFT code, with a search for lower electronic states, 2 runs (15 to 20 atoms): 12 to 20 s each on 8 vCPUs (AMD EPYC, Intel Xeon).", "HSE06-D3(BJ) single point of a molecule in our DFT code, with a search for lower electronic states, 2 runs (15 to 20 atoms): 31 to 93 s each on 8 vCPUs (AMD EPYC, Intel Xeon).", "ωB97M-V single point of a molecule in our DFT code, with a search for lower electronic states, 2 runs (15 to 20 atoms): 85 to 175 s each on 8 vCPUs (AMD EPYC, Intel Xeon).", "rev-vdW-DF2 single point in our DFT code, with a search for lower electronic states (124 atoms): 71 s on 16 vCPUs (AMD EPYC).", "RPBE single point in our DFT code, with a search for lower electronic states (124 atoms): 34 s on 16 vCPUs (AMD EPYC).", "HSE06-D3(BJ) single point in our DFT code, with a search for lower electronic states (124 atoms): 19 s on one H200.", "ωB97M-V single point in our DFT code, with a search for lower electronic states (124 atoms): 26 s on one H200.", "rev-vdW-DF2 single points on 4 structures in our DFT code, with a search for lower electronic states (139 atoms): 180 s on 16 vCPUs (AMD EPYC).", "RPBE single points on 4 structures in our DFT code, with a search for lower electronic states (139 atoms): 161 s on 16 vCPUs (AMD EPYC).", "HSE06-D3(BJ) single points on 4 structures in our DFT code, with a search for lower electronic states (139 atoms): 50 s on one H200.", "ωB97M-V single points on 4 structures in our DFT code, with a search for lower electronic states (139 atoms): 101 s on one H200.", "r²SCAN+rVV10 force constants by finite differences in our DFT code, 5 runs (119 to 139 atoms): 203 to 720 s each on 16 vCPUs (AMD EPYC).", "r²SCAN+rVV10 force constants by finite differences in our DFT code, 2 runs (15 to 20 atoms): 415 to 829 s each on 8 vCPUs (Intel Xeon)."]}